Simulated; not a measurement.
{"formula": "Cu2O", "space_group": "Pn-3m", "property": "point defect", "of": {"defect": "S on O's site"}, "method": {"name": "HSE06 supercell at one k-point, with the atoms relaxed from where r²SCAN left them after a search in PBEsol, and corrected for its size, with r²SCAN's changes of energy in a larger supercell of 120 atoms", "program": "VASP 6.6.1, with our DFT code for the band gap and the permittivities, and pydefect 0.10.1 for the correction", "known_error": "This sort of defect wasn't checked systematically, but donors' levels deeper than 0.1 eV were 0.3 eV from measured ones on average, and anion vacancies' 0.5 eV; those tests had no larger supercell and no relaxation in the hybrid."}, "notes": ["An electron that might trap itself beside it wasn't sought. Only the nearest neighbours are listed, so longer bonds may be left out.", "The remaining notes are on the crystal's structure and ground state.", "r²SCAN binds monovalent Cu in oxides too weakly against divalent Cu and the metal, by about 0.1 eV for each Cu atom in our test against measurement. So it makes Cu₂O unstable against CuO and Cu, though the real one is stable.", "r²SCAN puts Cu's and Ag's filled d levels too high, so such a compound's gap is typically 0.8 to 1.5 eV too narrow, and can close."], "structure": {"origin_choice": 2, "cell": {"a": 4.246}, "sites": [["Cu", "4b", 0, 0, 0], ["O", "2a", 0.25, 0.25, 0.25]], "relaxed_in": "r²SCAN", "starting_structure": "a measured one from the Crystallography Open Database"}, "values": {"host_band_gap_eV": 2.03, "stable_charges": [0], "transition_levels": []}, "ground_state": {"method": "r²SCAN", "program": "our DFT code", "energy_above_hull_meV_per_atom": 27, "magnetic_order": "none"}, "notes_on_the_results": {"notes": ["Charges from +2 to −2 were calculated, in a supercell of 54 atoms whose images lie 9.5 Å apart. There, at one mean-value k-point, away from Γ, VASP relaxed 14 defect structures with PBEsol, and then, with r²SCAN, the best at each charge that the defect held. A relaxation stops, often at its first step in the second functional, once it is predicted to gain under 4 meV more in the first or 8 meV in the second, and that gain is counted. One that runs out of steps may have up to 50 meV left. The size correction (after Kumagai and Oba) uses a static permittivity of 9.2.", "VASP then relaxed the perfect cell and two of the defect's structures in HSE06, on the same lattice. The perfect cell's atoms moved by up to 0.01 Å, which gained 0.01 eV, and the defect's structures were given the same moves beforehand. The valence-band top is the perfect cell's highest level, moved by r²SCAN's step from its k-point to the true top, and the gap of 2.0 eV is HSE06's by our DFT code.", "With r²SCAN, VASP also relaxed the states that are stable or nearly so in a larger supercell, of 120 atoms whose images lie 12.7 Å apart, and corrected them likewise. That changed their energies by −0.03 eV at 0. HSE06 wasn't run in that cell, and its energies at those charges are given the same changes.", "The defect is neutral at every Fermi level, with no level found in the gap. No positive state was found to be stable in the gap. No negative state was found to be stable in the gap.", "Counting from the valence-band top, the study from r²SCAN's energies, in the same gap, has no level in the gap.", "At a charge of 0, it has 4 Cu at 2.09 Å, where O had 4 Cu at 1.84 Å.", "The defect's own relaxation in HSE06 gained 0.01 eV at 0.", "These further numbers aren't settled. A state at a charge of −2 isn't counted, since in the hybrid even the atoms far from the defect moved a long way. If it is counted, then by HSE06's own states, at 0 and −2, the uncounted state at a charge of −2 misses being stable by 1.39 eV. The energy of so spread an electron depends on the cell. At its one k-point, the perfect crystal's lowest empty level lies 0.42 eV above the conduction-band bottom, and the electron gains up to 0.19 eV by exchange with itself."]}, "run_times": {"this_property": ["Our DFT code, r²SCAN single point (6 atoms, 108 k-points): 4 s on 4 vCPUs (AMD EPYC).", "Our DFT code, HSE06 single point (6 atoms, 256 k-points): 11 s on 16 vCPUs (AMD EPYC).", "Our DFT code, r²SCAN single point with band energies (6 atoms, 256 k-points, bands at 4 k-points): 6 s on 4 vCPUs (AMD EPYC).", "Our DFT code, r²SCAN DFPT Γ-point phonons, permittivity and Born charges with their ground state (6 atoms, 500 k-points, 500-point k-mesh for the density and further k-points of its own for the field's response): 13 s on 16 vCPUs (AMD EPYC).", "pydefect, finite-size charge corrections, 15 runs: 1 to 4 s each on 4 vCPUs, summing to 33 s.", "Its runs, timed or not, include those on the perfect crystal, and the semilocal search for the defect's structures."]}}